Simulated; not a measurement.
{"formula": "Li2Ti3S6", "space_group": "C2/m", "property": "relaxed structure and formation energy", "method": {"name": "r²SCAN", "program": "dft", "known_error": "On compounds other than oxides and halides in our tests, it missed measured formation enthalpies by 0.06 eV per atom and volumes by 1.6% on average. Its competing phases and elements may have used any of our builds. Put on one zero, their energies agreed within 0.13 meV per atom in nine of ten, but about one magnetic run in fifty ended in another state."}, "notes": ["A learned potential took the relaxation's first steps, and DFT finished it. No distortion of lower symmetry was looked for, except any that an order of spins or orbitals brings, so the crystal may be unstable against one.", "The hull is built from a list of measured and predicted phases of these elements, in the same method. Most of those were relaxed by a learned potential and then loosely by DFT, which in a few left the potential's cell as it was.", "In our tests the cohesive energies of 22 transition metals missed by 0.4 eV per atom on average, and a compound carries its elements' errors in proportion.", "The states at the Fermi level are averaged over about 0.1 eV.", "A label such as Ti1 counts that element's sites, in the structure's order.", "The formation energy is relative to bcc Li, ω-Ti (lower in r²SCAN than its usual form) and orthorhombic S₈.", "Our list of phases has no other structure of this formula, so none was compared.", "Without a U, r²SCAN can turn an insulating sulfide or selenide with moments into a metal, as r²SCAN did GaV₄S₈ in our tests, though most such metals had no gap in HSE06 either.", "r²SCAN can give a metal moments that are too large, or that the real one lacks, and can choose the wrong order."], "caution": "Some of these results are doubtful; see the notes after them.", "structure": {"cell": {"a": 6.012, "b": 10.412, "c": 6.457, "beta": 108.04}, "sites": [["Li", "4g", 0, 0.1671, 0], ["Ti", "2c", 0, 0, 0.5], ["Ti", "4h", 0, 0.3344, 0.5], ["S", "4i", 0.2555, 0, 0.2677], ["S", "8j", 0.2434, 0.167, 0.7315]], "relaxed_in": "r²SCAN", "before_relaxation": {"source": "a calculated one from the Alexandria database", "space_group": "C2/m", "cell": {"a": 5.946, "b": 10.3, "c": 6.538, "beta": 107.66}, "sites": [["Li", "4g", 0, 0.1666, 0], ["Ti", "2c", 0, 0, 0.5], ["Ti", "4h", 0, 0.3334, 0.5], ["S", "4i", 0.2559, 0, 0.2669], ["S", "8j", 0.2445, 0.1666, 0.7332]]}}, "values": {"formation_energy_eV_per_atom": -1.612, "energy_above_hull_meV_per_atom": 2, "cohesive_energy_eV_per_atom": 4.79, "band_gap_eV": 0.0, "states_at_fermi_level_per_eV_per_atom": 0.44, "unenhanced_sommerfeld_coefficient_mJ_per_K2_per_mol_of_atoms": 1.03, "density_g_per_cm3": 3.02, "volume_Å3_per_atom": 17.47, "magnetic_order": "antiferromagnetic", "kind_of_order_is_decided_in_this_method": false, "net_moment_μB_per_formula_unit": 0.0, "dimensions_of_bonding": 3, "is_polar": false, "nearest_neighbours_Å": {"Ti–S": 2.45, "Li–S": 2.59}, "neighbours": {"Li": "6 S at 2.59 Å [LiS₆ octahedron, angles 84 to 96°]", "Ti1": "6 S at 2.46 Å [TiS₆ octahedron]", "Ti2": "6 S (2 at 2.45 and 4 at 2.46 Å) [TiS₆ octahedron]", "S1": "3 Ti (2 at 2.45 and 1 at 2.46 Å) and 2 Li at 2.59 Å", "S2": "3 Ti at 2.46 Å and 2 Li at 2.59 Å"}, "shortest_distances_of_other_pairs_Å": {"Ti–Ti": 3.45, "Li–Li": 3.47, "Li–Ti": 3.67}, "lowest_mixture_of_other_formulas": [{"formula": "LiTi2S4", "space_group": "C2/m", "share_of_atoms": 0.636, "formation_energy_eV_per_atom": -1.603, "structure_is_from": "the Materials Project"}, {"formula": "LiTiS2", "space_group": "P-3m1", "share_of_atoms": 0.364, "formation_energy_eV_per_atom": -1.633, "structure_is_from": "the Materials Project"}], "energy_above_that_mixture_meV_per_atom": 2}, "notes_on_the_results": {"notes": ["Through its 6 S, Li shares edges with 3 Li and 6 Ti, and corners with 6 Ti. Through its 6 S, each Ti shares edges with 4 Li and 6 Ti, and corners with 4 Li.", "The relaxed crystal is itself among the listed phases, one from Alexandria.", "The magnetic order is undecided, since the lowest states are too close to rank with confidence."]}, "run_times": {"relaxation_and_ground_state": ["The learned potential PET-MAD, first guess at the structure, which DFT may not use (11 atoms): 8 s on 4 vCPUs (Intel Xeon).", "r²SCAN single point, 2 runs (11 atoms): 7 s (180 k-points, light settings) and 14 s (48 k-points, spin-polarised) on 4 vCPUs (Intel Xeon).", "r²SCAN single point, 19 runs (spin-polarised): from 8 s (11 atoms, 180 k-points, light settings) to 92 s (22 atoms, 256 k-points) on 16 vCPUs (Intel Xeon), summing to 7.5 min.", "r²SCAN relaxation, 3 runs (spin-polarised): from 21 s (11 atoms, 192 k-points, 5 steps) to 53 s (22 atoms, 108 k-points, 9 steps) on 16 vCPUs (Intel Xeon), summing to 2.0 min.", "r²SCAN single point with band energies (22 atoms, 256 k-points, bands at 204 k-points, spin-polarised): 1.8 min on 16 vCPUs (Intel Xeon).", "Together these used 3.1 vCPU-hours."]}}